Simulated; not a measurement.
{"formula": "RbKGeSe2S", "space_group": "C2/m", "property": "orbital make-up of the electronic states", "method": {"name": "r²SCAN+rVV10, with Löwdin's projections of the states", "program": "our DFT code", "known_error": "In our tests on 61 crystals, our DFT code and VASP agreed within 0.05 eV on a centre and 1 point on a share nine times in ten, but another choice of orbitals often changes a share by 10 to 60% of itself, and typically moves a centre by 0.1 eV, or by 0.3 for an early metal's d and 0.7 for a metal's p."}, "notes": ["Our DFT code projects the states on free atoms' orbitals, made orthogonal by Löwdin's method, and our own script averages over energy, so counts and shares are approximate.", "A shell's centre is the mean energy of the middle 80% of its filled states, over all its element's atoms, and its marks are the means around their 10% and 90% points. Its count includes its share of the bonds, so a formally empty shell has one too.", "Energies are from the valence-band top, and states are counted down to −17 eV. A shell may have gaps between its marks, so its centre is a mean and needn't be a level. Weight in a distant band can pull a mark far out, and the centre too.", "The shares of the highest filled and the lowest empty state are means over any states that are degenerate with them. Those within 0.3 eV can differ, since a flatter band nearby can outweigh that state.", "The rest of the states lies in shells that aren't named, such as most elements' outer s, or in no orbital, as between the atoms. Most metals' empty p shells aren't projected on, so their neighbours' counts and shares take in part of that weight.", "These states are calculated without spin–orbit coupling, which would split Rb 4p and Se 4p.", "The remaining notes are on the crystal's structure and ground state.", "The gap in r²SCAN+rVV10 is typically 20 to 30% too narrow, by our tests."], "structure": {"cell": {"a": 13.71, "b": 6.884, "c": 9.899, "beta": 127.06}, "sites": [["Rb", "4i", 0.2033, 0, 0.8239], ["K", "4i", 0.4157, 0, 0.6391], ["Ge", "4i", 0.1197, 0, 0.1859], ["Se", "4i", 0.113, 0, 0.4116], ["Se", "4i", 0.3079, 0, 0.2403], ["S", "4g", 0, 0.2454, 0]], "relaxed_in": "r²SCAN+rVV10", "starting_structure": "a calculated one from the Open Quantum Materials Database"}, "values": {"filled_shells": {"Rb 4p": {"electrons_per_atom": 6.0, "centre_eV": -10.16, "lower_mark_eV": -10.2, "upper_mark_eV": -10.1}, "K 3p": {"electrons_per_atom": 6.0, "centre_eV": -13.0, "lower_mark_eV": -13.1, "upper_mark_eV": -12.7}, "Ge 4s": {"electrons_per_atom": 1.2, "centre_eV": -9.37, "lower_mark_eV": -14.2, "upper_mark_eV": -6.3}, "Ge 4p": {"electrons_per_atom": 2.2, "centre_eV": null, "lower_mark_eV": null, "upper_mark_eV": -2.3}, "Se 4p": {"electrons_per_atom": 4.9, "centre_eV": -1.05, "lower_mark_eV": -3.7, "upper_mark_eV": -0.2}, "S 3p": {"electrons_per_atom": 4.7, "centre_eV": -2.41, "lower_mark_eV": -5.6, "upper_mark_eV": -0.6}}, "shares_within_0.3_eV_of_the_valence_band_top_percent": {"Se 4p": 85, "S 3p": 12, "the rest": 2}, "shares_within_0.3_eV_of_the_conduction_band_bottom_percent": {"Ge 4s": 29, "S 3p": 25, "Se 4p": 20, "Ge 4p": 9, "the rest": 18}, "shares_of_the_highest_filled_state_percent": {"Se 4p": 86, "S 3p": 12, "Ge 4p": 1, "the rest": 1}, "shares_of_the_lowest_empty_state_percent": {"Ge 4s": 29, "S 3p": 25, "Se 4p": 15, "Ge 4p": 9, "the rest": 22}}, "ground_state": {"method": "r²SCAN+rVV10", "program": "our DFT code", "energy_above_hull_meV_per_atom": 0, "magnetic_order": "none"}, "notes_on_the_results": {"notes": ["Part of Ge 4p lies far down, among the s bands, which pull its lower mark down to −12.3 eV, and can pull its centre too, which comes out at −5.53 eV, so neither is given as a value.", "The highest energy at which Rb 4p holds most of the states is −10.03 eV, and the next band begins 2.55 eV above that. The highest energy at which K 3p holds most of the states is −12.88 eV, and the next band begins 0.35 eV above that."]}, "run_times": {"this_property": ["Our DFT code, r²SCAN+rVV10 single point with density of states (12 atoms, 5×5×5 k-mesh, 10×10×10 k-mesh for the density of states): 95 s on 16 vCPUs (Intel Xeon)."]}}